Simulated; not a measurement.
{"formula": "SrMnSb2", "space_group": "P4/nmm", "property": "magnetic moments under pressure", "method": {"name": "r²SCAN+rVV10, from cells of slightly less and more volume with the shape and atoms relaxed, at 0 K", "program": "dft", "known_error": "In our tests of r²SCAN on three strongly magnetic metals, the net moment's fall with pressure was within 12% of the measured one in two of them, but three times too small in YFe₂, and in 29 crystals whose d ln m/d ln V was 1 or more, another meta-GGA found no magnetic order in half, and typically differed by a factor of two in the rest."}, "notes": ["Those differ slightly, which adds to the error of any difference between the runs, and can by itself fail a check.", "The values leave out spin–orbit coupling.", "The remaining notes are on the crystal's structure and ground state.", "r²SCAN+rVV10 can give a metal moments that are too large, or that the real one lacks, and can choose the wrong order."], "caution": "Some of these results are doubtful; see the notes after them.", "structure": {"origin_choice": 2, "cell": {"a": 4.391, "c": 11.572}, "sites": [["Sr", "2c", 0.25, 0.25, 0.2734], ["Mn", "2a", 0.75, 0.25, 0], ["Sb", "2b", 0.75, 0.25, 0.5], ["Sb", "2c", 0.25, 0.25, 0.8567]], "relaxed_in": "r²SCAN+rVV10", "starting_structure": "a calculated one from the Materials Project"}, "values": {"log_moment_slope_with_log_volume": null, "hydrostatic_bulk_modulus_GPa": null}, "ground_state": {"method": "r²SCAN+rVV10", "program": "dft", "energy_above_hull_meV_per_atom": 0, "magnetic_order": "antiferromagnetic"}, "notes_on_the_results": {"notes": ["Under pressure the energy jumps in a strained cell, as it does where the electrons end in another state, so no slope is given.", "A small strain leads to a lower energy, so the structure may be unstable, and these results are for it with its symmetry kept."]}, "run_times": {"this_property": ["r²SCAN+rVV10 relaxation in a fixed cell, 5 runs (8 atoms, 196 k-points, spin-polarised): from 13 s (1 step) to 30 s (3 steps) on 16 vCPUs (AMD EPYC), summing to 1.9 min.", "r²SCAN+rVV10 relaxation in a fixed cell (8 atoms, 196 k-points, spin-polarised, 1 step): 76 s on 16 vCPUs (AMD EPYC).", "Together these used 51 vCPU-minutes."]}}